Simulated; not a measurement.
{"formula": "CsVI3", "space_group": "P6_3/mmc", "property": "magnetic ordering temperature, exchange couplings and magnons", "method": {"name": "r²SCAN+U+rVV10 (U = 1 eV on V) fit to collinear orders' energies, with a classical Monte Carlo", "program": "The DFT code and UppASD 6.0.2", "known_error": "On oxides and fluorides with a U it was mostly too low, and came within a quarter of the measured ordering temperature for 7 of 9 in our first test but only 1 of 11 in a second, where it gave 0.1 to 2 times the measured one, and it was far too high for a ferromagnetic iodide."}, "notes": ["These values belong to the calculated collinear order, which may well not be the real one, and another order would have others.", "The couplings are from the energies of collinear orders, with the relaxed crystal held. 10 runs were made, in cells of up to 20 atoms. The k-meshes have 18 to 36 points.", "The Curie–Weiss temperature is much rougher than an ordering temperature, and can have the wrong sign where couplings compete.", "A coupling's neighbours are the number of such pairs that an atom of its first site has, on average.", "With the same couplings, quantum spins S would have mean-field and Curie–Weiss temperatures (S + 1)/S times as large as these classical ones.", "With a U the couplings and magnons may still be too strong. Classical spins order too low, which can hide that in the temperature.", "The values leave out spin–orbit coupling.", "The remaining notes are on the crystal's structure and ground state.", "In our tests on five chlorides and bromides, the gap in r²SCAN with a U was up to 1.5 eV too narrow.", "r²SCAN+U+rVV10 can choose the wrong magnetic order, or give one to a crystal that really has none."], "caution": "Some of these results are doubtful; see the notes after them.", "structure": {"cell": {"a": 8.11, "c": 6.765}, "sites": [["Cs", "2c", "1/3", "2/3", 0.25], ["V", "2a", 0, 0, 0], ["I", "6h", 0.8358, 0.6716, 0.25]], "relaxed_in": "r²SCAN+U+rVV10 (U = 1 eV on V)", "starting_structure": "a measured one from the Crystallography Open Database"}, "values": {"neel_temperature_K": 27, "mean_field_temperature_K": 250, "curie_weiss_temperature_K": -259, "model_keeps_the_order": null, "magnon_bandwidth_meV": null, "mean_spins_with_what_they_induce_μB": {"V": 3.0}, "chief_couplings": [{"pair": "V–V", "distance_Å": 3.38, "neighbours": 2, "spins": "opposed", "J_meV": -32.5}, {"pair": "V–V", "distance_Å": 6.76, "neighbours": 2, "spins": "parallel", "J_meV": -0.42}, {"pair": "V–V", "distance_Å": 8.11, "neighbours": 6, "spins": "67% opposed", "J_meV": -0.22}]}, "measured": ["The measured Néel temperature is 34.8 K, by neutron scattering (quoted by Collins and Petrenko, arXiv:cond-mat/9706153, 1997).", "Measured: Néel temperature 32 K (CsNiCl3 type, interchain ordering)."], "ground_state": {"method": "r²SCAN+U+rVV10", "program": "dft", "energy_above_hull_meV_per_atom": 0, "magnetic_order": "antiferromagnetic"}, "notes_on_the_results": {"notes": ["They are fitted to E = −Σ J e·e over pairs of unit vectors, so a positive J favours parallel spins. There are 3 couplings, out to 8.1 Å, which take in those of longer bonds. The fit misses the energies by 0.12 meV per spin, where those energies span 66 meV per spin.", "All of one atom's couplings add up to: V +64.5 meV. In such a sum each counts as positive where it favours this order. In the model, parallel spins lie 66 meV per spin above this order, with the structure held.", "Cooled in UppASD, the model ends in a spiral or canted state, 0.10 meV per spin below this order. That gain is 0.3% of the cooled state's energy. In that state the V–V pairs at 8.11 Å that are parallel in this order have a mean cosine of −0.50, and the V–V pairs at 8.11 Å that are opposed in this order have a mean cosine of −0.50. The gain is under twice what the fit misses its own energies by, so it doesn't show which state is really lower.", "In a classical Monte Carlo (UppASD) the cooled state orders at 27 K, against 250 K in mean field. That state isn't the collinear order that was calculated, but is nearly level with it and has no net moment either, so its temperatures are taken for the crystal's. In one direction its order has next to no stiffness, since its layers or chains are hardly coupled or since couplings cancel, and a lone layer or chain of such spins never quite orders. So the Monte Carlo's figure is only an estimate: the temperature at which the order spreads across the finite sample that was simulated, or across one of its layers. Whether and where the real crystal orders would depend on its anisotropy and on quantum fluctuations, which are left out."]}, "run_times": {"this_property": ["r²SCAN+U+rVV10 single point, 5 runs (20 atoms, spin-polarised): from 12 s (18 k-points) to 18 s (3×3×3 k-mesh) on 16 vCPUs (AMD EPYC), summing to 73 s.", "r²SCAN+U+rVV10 single point, 5 runs (spin-polarised): from 18 s (10 atoms, 36 k-points) to 47 s (20 atoms, 18 k-points) on 4 vCPUs (AMD EPYC), summing to 2.5 min.", "UppASD, classical Heisenberg Monte Carlo temperature scan with the model's ground state (4 spins and 20 couplings per cell, supercells of some thousands of spins): 26 s on 16 vCPUs (AMD EPYC).", "Together these used 36 vCPU-minutes."]}}